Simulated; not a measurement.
{"formula": "KCl2F8", "space_group": "I422", "property": "magnetic ground state among collinear orders", "method": {"name": "r²SCAN", "program": "dft", "known_error": "On oxides and halides that come out as metals without a U in our tests, it told rightly whether a magnet has a net moment or is an antiferromagnet in 25 of 44, and gave moments to 32 of 38 that have no magnetic order. Its competing phases and elements may have used any of our builds. Put on one zero, their energies agreed within 0.13 meV per atom in nine of ten, but about one magnetic run in fifty ended in another state."}, "notes": ["The moments are spins alone, and a site's is that within a sphere whose radius is about 0.4 of its atom's shortest bond.", "Without a U, r²SCAN can turn an insulating oxide or halide with moments into a metal.", "r²SCAN can give a metal moments that are too large, or that the real one lacks, and can choose the wrong order."], "caution": "Some of these results are doubtful; see the notes after them.", "structure": {"cell": {"a": 5.845, "c": 11.514}, "sites": [["K", "2a", 0, 0, 0], ["Cl", "4d", 0, 0.5, 0.25], ["F", "16k", 0.1496, 0.3465, 0.8586]], "relaxed_in": "r²SCAN", "starting_structure": "a calculated one from the Alexandria database"}, "values": {"magnetic_order": "ferromagnetic", "kind_of_order_is_decided_in_this_method": false, "net_moment_μB_per_formula_unit": 1.0, "magnetisation_T": 0.059, "site_moments_μB": {"Cl": 0.13, "F": 0.06}, "spin_polarisation_at_fermi_level_percent": -100, "whole_band_gap_of_the_insulating_spin_eV": 4.76, "list_of_orders": [{"order": "parallel spins", "energy_meV_per_magnetic_atom": 0}, {"order": "no moments", "energy_meV_per_magnetic_atom": 65}]}, "ground_state": {"method": "r²SCAN", "program": "dft", "energy_above_hull_meV_per_atom": 70}, "notes_on_the_results": {"notes": ["By their coarse meshes of k-points, the list's energies can be several meV off.", "The polarisation is averaged over about 0.1 eV, and is negative since it favours the minority spin.", "The magnetic order is undecided, since a rougher run with opposed spins, which are slight within the atomic spheres, ended near or below parallel spins and wasn't followed up. The values are for the lowest of the other states.", "No state is clearly lower than this one, of those found from seven collinear starts. The list's distances and energies, per Cl, are from rougher runs with fewer k-points, on the structure relaxed from parallel spins. With the full k-points, and relaxed only where that promised a gain, the best other state lies 65 meV per Cl higher. One rougher run, whose opposed spins are slight within the atomic spheres, ended 0.5 meV per Cl above parallel spins, and isn't counted among the other states. So parallel spins may lead by less or not at all.", "The ground state's Fermi level lies less than 0.1 eV above a gap of about 0.5 eV, with 1 electron between them for every 11 atoms, and less than 0.1 eV below a gap of about 4.2 eV, with 1 hole between them for every 11 atoms. It is a half-metal, with its gap in the majority spin."]}}